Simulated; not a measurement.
{"formula": "Bi2Ge3O9", "space_group": "P6_3/m", "property": "the elastic constants, and the bulk, shear and Young's moduli", "method": {"name": "small strains, starting from the crystal as relaxed in LAK", "program": "VASP 6.6.1", "run_in": "LAK", "as_run": ["VASP strained the relaxed crystal, in LAK."], "in_general": "The cell is strained slightly along each independent direction, its atoms are relaxed, and the elastic constants are read from the stresses, in the ground state's own method and magnetic order. The moduli are Hill's means for a dense polycrystal at 0 K. They say how a perfect crystal gives at first, and nothing of when it yields or breaks. Our DFT code, VASP or ABINIT gives the forces and stresses, and our own scripts fit the constants to them. Outside our DFT code they also relax the atoms, and they correct VASP's stress for its cutoff."}, "notes": ["VASP strained the relaxed crystal, in LAK."], "caution": "Some of these results are doubtful; see the notes after them.", "values": {"bulk_modulus_in_GPa": 50, "shear_modulus_in_GPa": 36, "Young's_modulus_in_GPa": 87}, "structure": {"cell": {"a": 7.066, "c": 10.064}, "sites": [["Bi", "4f", "1/3", "2/3", 0.0235], ["Ge", "6h", 0.2902, 0.0712, 0.25], ["O", "6h", 0.0636, 0.7985, 0.25], ["O", "12i", 0.0762, 0.6487, 0.6044]], "relaxed_in": "LAK", "starting_structure": "a measured one from the Crystallography Open Database"}, "notes_on_the_results": {"notes": ["Elastic constants in GPa (atoms relaxed under strains of about 1%, x along a and y in the plane of a and b): C₁₁ = 106, C₁₂ = 23.1, C₁₃ = 27.8, C₃₃ = 80.3, C₄₄ = 34.7.", "A polycrystal, by Hill's mean: bulk modulus 49.7 GPa, shear modulus 36.1 GPa, Young's modulus 87.2 GPa, Poisson's ratio 0.21.", "The constants are rough, as the different strains' results disagree by up to 5 GPa."], "on_the_method": {"caveats": ["The constants are rough, as the different strains' results disagree by up to 5 GPa."]}}, "run_times": {"this_calculation": ["The learned potential PET-OMat, finite-difference Hessian to precondition DFT's relaxation, 5 runs (28 atoms): 8 to 11 s each on 4 vCPUs (Intel Xeon), summing to 49 s.", "VASP, LAK relaxation in a fixed cell for the elastic constants, 3 runs (28 atoms, 48 k-points): from 6.8 min (2 steps) to 9.9 min (5 steps) on 16 vCPUs, summing to 24 min.", "VASP, LAK relaxation in a fixed cell for the elastic constants, 2 runs (28 atoms, 48 k-points): 45 min (16 steps) and 56 min (10 steps) on 32 vCPUs.", "Together these used 60 vCPU-hours."]}}